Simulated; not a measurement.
{"formula": "BaMgO2", "space_group": "Cmcm", "property": "point defect", "of": {"defect": "Ba on Mg's site"}, "method": {"name": "r²SCAN supercell at one k-point, searched from several starting structures in PBEsol, relaxed in VASP, given its energies by single points in our DFT code, corrected for its size, and set against HSE06's band edges", "program": "VASP 6.6.1 for the supercells' structures, with our DFT code for their energies, our DFT code for the band edges and the permittivity, and pydefect 0.10.1 for the correction", "known_error": "This sort of defect wasn't checked systematically, but donors' levels deeper than 0.1 eV were 0.4 eV from measured ones on average, and anion vacancies' 0.6 eV, and localised holes were up to 0.8 eV too deep; formation energies were 0.5 eV off for Schottky and Frenkel pairs, nearly all in halides, and a like calculation of neutral oxygen vacancies was 0.8 eV off. All those tests but the oxygen vacancies' had VASP's energies for the supercells, and not our DFT code's. The cells weren't relaxed again in our DFT code, which would usually change the energies only slightly. A capture's relaxation and emission peak are more sensitive to that."}, "notes": ["Charges from +2 to −2 were calculated, in a supercell of 48 atoms whose images lie 10.0 Å apart. There, at one mean-value k-point, away from Γ, VASP relaxed 18 defect structures with PBEsol, and then, with r²SCAN, the best at each charge that the defect held. A relaxation stops, often at its first step in the second functional, once it is predicted to gain under 4 meV more in the first or 8 meV in the second, and that gain is counted. One that runs out of steps may have up to 50 meV left. The size correction (after Kumagai and Oba) uses a static permittivity of 13 to 21 by axis.", "An electron that might trap itself beside it wasn't sought. Only the nearest neighbours are listed, so longer bonds may be left out. HSE06 often makes so wide a gap too narrow, by a few tenths of an eV or, in the widest, by over 2 eV, so levels may lie further from one edge or both than is given, and one just inside the true gap may be missed. The edges' error also passes into the formation energies of charged states, and of those with a shallow or localised carrier.", "The remaining notes are on the crystal's structure and ground state.", "The gap in r²SCAN is typically 20 to 30% too narrow, by our tests."], "caution": "Some of these results are doubtful; see the notes after them.", "structure": {"cell": {"a": 3.484, "b": 12.075, "c": 5.985}, "sites": [["Ba", "4c", 0, 0.3717, 0.25], ["Mg", "4c", 0, 0.1039, 0.25], ["O", "4a", 0, 0, 0], ["O", "4c", 0, 0.6887, 0.25]], "relaxed_in": "r²SCAN", "starting_structure": "a calculated one from the Open Quantum Materials Database"}, "values": {"host_band_gap_eV": 4.68, "stable_charges": [1, 0], "transition_levels": [{"charges": "+1/0", "above_valence_band_eV": 1.22, "below_conduction_band_eV": 3.47, "kind": "hole localised at the defect"}], "formation_energy_with_fermi_level_at_valence_band_top_eV": {"+1": 0.65, "0": 1.86}, "formation_energy_with_fermi_level_in_mid_gap_eV": 1.86, "growth_for_these_energies": {"favours_the_defect": "most", "chemical_potentials_from_elements_at_0_K_eV": {"Ba": 0.0, "Mg": -0.43}, "in_equilibrium_with": ["the phases into which the crystal would decompose, in its place", "solid BaO from the Materials Project", "solid MgO from the Materials Project"]}, "unpaired_electrons": {"+1": 1, "0": 0}, "capture_of_a_carrier": {"charge_before": 1, "captures": "electron", "zero_phonon_line_eV": 3.47, "relaxation_energy_eV": 0.85, "mean_phonon_energy_meV": 48, "huang_rhys_factor": 17.5, "classical_barrier_to_nonradiative_capture_eV": 2.03, "emission_peak_if_radiative_eV": 2.62, "emission_width_at_300_K_eV": 0.56}}, "ground_state": {"method": "r²SCAN", "program": "our DFT code", "energy_above_hull_meV_per_atom": 72, "magnetic_order": "none"}, "notes_on_the_results": {"notes": ["Aligned by the mean electrostatic potential, HSE06's valence-band top lies 0.77 eV below r²SCAN's, and its conduction-band bottom 0.25 eV above r²SCAN's, whose gap is 3.66 eV with the supercell's settings. Unless it is said below, a deep level stays put while those edges move, so its depth changes by that edge's shift.", "The formation energies and levels are from single points in our DFT code with r²SCAN, at the same k-point, on the structures that VASP relaxed: the perfect cell's and the defect's at charges of +2, +1 and 0, and also as the trapped hole distorts it. The elements' energies are our DFT code's too, as the chemical potentials are. The structures, the spins, the orbitals that decide which states count and the relaxation that follows a capture are VASP's. So are r²SCAN's own gap and band edges above, and the energy by which the perfect crystal traps a carrier, which therefore compares only roughly with the energies here.", "At the level (+1/0) the hole is localised on and around one O (one with 4 Ba and 1 Mg neighbours). Its energy is taken from the orbital that it empties, in the distorted cell with that orbital filled, since r²SCAN would spread it out, and moves with the valence-band top from r²SCAN to HSE06.", "At a charge of 0, it has 4 O at 2.33 to 2.44 Å, where Mg had 4 O at 1.95 to 2.02 Å, and lies 0.4 Å off the site. At a charge of +1 the defect has the localised hole. 35% of its orbital is on one O, with 35% on another O and 12% on one Ba, up to 4.4 Å away. The first O's bond to Mg, of 1.93 Å, hardly changes, and its 4 bonds to Ba, of 2.41 to 3.19 Å, change by between −0.10 and +0.35 Å. The O moves 0.36 Å relative to those neighbours.", "These energies put the crystal 72 meV per atom above its competing phases of other formulas, so it is taken as level with them, which narrows the chemical potentials' range or fixes them.", "At a charge of +1 the defect can capture an electron from the conduction-band bottom, which frees 3.47 eV. The atoms then move, by 3.9 amu^½ Å in mass-weighted distance, and give 0.85 eV to phonons, so the emission peaks at 2.62 eV. Of that relaxation, 0.44 eV is the correction for the cell's size, mostly for the ions' polarisation beyond it. The motion and its forces are only those within the cell. By the forces that set off that motion, the phonons' mean energy is 48 meV, and so the Huang–Rhys factor is 18. That makes the band 0.48 eV wide at half its height in the cold, and 0.56 eV at 300 K. The two states' parabolas cross 2.0 eV up, which is the classical barrier to capture without light. Any error in HSE06's gap passes into these energies. Stiff modes rule the phonons' mean energy, so the Huang–Rhys factor is a lower bound. In our tests in GaN, this method's emission peaks were 0.15 to 0.9 eV too low.", "By this method a hole also traps itself in the perfect crystal, by 0.39 eV, so no more than the rest of its depth binds it to the defect.", "With the Fermi level at the valence-band top, the formation energy is 2.02 eV at a charge of +2. By these runs that charge is never stable, and in a larger cell the defect may not keep it.", "O₂ is taken as no richer than at 1000 K and 1 bar, and all else is at 0 K. No growth is in equilibrium with so unstable a crystal. Its own atoms' chemical potentials are on average 0.07 eV higher than those that are used, and one element's may be many times that, which would shift the formation energies, but not the levels. The supercell's shape and volume were held, and the strain around this Ba reaches its images, so the formation energies may be too high or too low.", "The remaining notes are on the crystal's structure and ground state.", "The crystal's relaxation began in space group Pnma with 16 atoms in the primitive cell, and ended within 0.03 Å of the higher symmetry of space group Cmcm.", "Another structure of this formula, one from the Materials Project in space group P3_121, lies 17 meV per atom below the crystal."]}, "run_times": {"this_property": ["Our DFT code, r²SCAN single point (8 atoms, 80 k-points): 7 s on 4 vCPUs (Intel Xeon).", "Our DFT code, HSE06 single point with band energies (8 atoms, 48 k-points, bands at 1 k-point): 15 s on 16 vCPUs (Intel Xeon).", "Our DFT code, r²SCAN single point with band energies (8 atoms, 162 k-points, bands at 4 k-points): 9 s on 4 vCPUs (Intel Xeon).", "Our DFT code, r²SCAN DFPT Γ-point phonons, permittivity and Born charges with their ground state (8 atoms, 80 k-points, further k-points of its own for the field's response): 12 s on 16 vCPUs (AMD EPYC).", "pydefect, finite-size charge corrections, 29 runs: 1 to 5 s each on 4 vCPUs, summing to 75 s.", "Our DFT code, r²SCAN single point, 5 runs (48 atoms, 1 k-point): from 19 s to 75 s (spin-polarised, charged cell) on 4 vCPUs (Intel Xeon), summing to 3.1 min.", "Our DFT code, r²SCAN single point with band energies (8 atoms, 162 k-points, bands at 16 k-points): 13 s on 4 vCPUs (Intel Xeon).", "Its runs, timed or not, include those on the perfect crystal, and any on an element, but not those behind its hull of competing phases."]}}